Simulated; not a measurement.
{"formula": "Pt5Al", "space_group": "Cmmm", "property": "orbital make-up of the electronic states", "method": {"name": "r²SCAN, with Löwdin's projections of the states", "program": "our DFT code", "known_error": "In our tests on 61 crystals, our DFT code and VASP agreed within 0.05 eV on a centre and 1 point on a share nine times in ten, but another choice of orbitals often changes a share by 10 to 60% of itself, and typically moves a centre by 0.1 eV, or by 0.3 for an early metal's d and 0.7 for a metal's p."}, "notes": ["Our DFT code projects the states on free atoms' orbitals, made orthogonal by Löwdin's method, and our own script averages over energy, so counts and shares are approximate.", "A shell's centre is the mean energy of the middle 80% of its filled states, over all its element's atoms, and its marks are the means around their 10% and 90% points. Its count includes its share of the bonds, so a formally empty shell has one too.", "Energies are from the Fermi level, and states are counted down to −12 eV, or −17 for Al 3p. A shell may have gaps between its marks, so its centre is a mean and needn't be a level. Weight in a distant band can pull a mark far out, and the centre too.", "Densities of states are of both spins, and are converged to about 5%, except beside narrow peaks and in dips. Those at the Fermi level are averaged over about 0.1 eV, so beside a steep edge they take in its tail.", "The rest of the states lies in shells that aren't named, such as most elements' outer s, or in no orbital, as between the atoms. Most metals' empty p shells aren't projected on, so their neighbours' counts and shares take in part of that weight.", "These states are calculated without spin–orbit coupling, which would split Pt 5d."], "structure": {"cell": {"a": 3.896, "b": 11.71, "c": 3.927}, "sites": [["Pt", "2a", 0, 0, 0], ["Pt", "4i", 0, 0.3341, 0], ["Pt", "4j", 0, 0.1582, 0.5], ["Al", "2c", 0.5, 0, 0.5]], "relaxed_in": "r²SCAN", "starting_structure": "a calculated one from the Alexandria database"}, "values": {"filled_shells": {"Pt 5d": {"electrons_per_atom": 9.0, "centre_eV": -3.59, "lower_mark_eV": -6.3, "upper_mark_eV": -1.0}, "Al 3p": {"electrons_per_atom": 2.1, "centre_eV": -5.15, "lower_mark_eV": -8.1, "upper_mark_eV": -1.8}}, "states_at_the_fermi_level_per_eV_per_atom": 0.86, "mean_states_per_eV_per_atom_in_ranges_from_the_fermi_level": {"−1.5 to 0 eV": 0.93, "−0.3 to 0 eV": 0.75, "0 to 0.3 eV": 0.71, "0 to 1.5 eV": 0.4}, "shares_at_the_fermi_level_percent": {"Pt 5d": 91, "Al 3p": 2, "the rest": 7}, "states_at_the_fermi_level_per_eV_per_atom_of_its_element": {"Pt 5d": 0.94, "Al 3p": 0.11}}, "ground_state": {"method": "r²SCAN", "program": "our DFT code", "energy_above_hull_meV_per_atom": 6, "magnetic_order": "none"}, "notes_on_the_results": {"notes": ["Within 1.5 eV of the Fermi level the density of states, per eV and atom and averaged over about 0.1 eV, is highest (1.44) at −1.30 eV. Within 1.5 eV of the Fermi level it is lowest (0.21) at +1.30 eV."]}, "run_times": {"this_property": ["Our DFT code, r²SCAN single point with density of states (6 atoms, 900 k-points, 5,508-point k-mesh for the density of states): 16 s on 16 vCPUs (AMD EPYC)."]}}